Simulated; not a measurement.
{"formula": "Co2TiGa", "space_group": "Fm-3m", "property": "relaxed structure and ground state", "method": {"name": "r²SCAN", "program": "ABINIT 10.8.3", "in_general": "The crystal is relaxed with density functional theory in ABINIT, a plane-wave PAW code, using r²SCAN, a meta-GGA functional, with spin. DFT starts from a learned potential's guess (PET-MAD or PET-OMat) where that lies near the starting structure, and from the starting structure too where the guess goes far. A few collinear magnetic orders are tried wherever a moment survives, and the relaxation keeps the starting symmetry unless such an order lowers it. All this is at 0 K, for perfectly ordered crystals, without zero-point energy, spin–orbit coupling, a Hubbard U or long-range dispersion forces. ABINIT's PAW files are the JTH set, which was made with PBE.", "caveats": ["In our tests r²SCAN made most magnetic metals' net moments too large, a few by over half. A weak moment can be several times too large, and even a large one may not be real.", "r²SCAN puts the magnetic metals Cr, Fe and Co too low in energy beside many of their compounds, so one that has been made can seem unstable, most of all where that element is among its competing phases. In our tests, the formation energies of CoSb, Co₂P, Zr₂Co, HfCo₂, FeGe, FeSi and Cr₃Si lay about 0.1 to 0.2 eV per atom above measured ones, but those of Pt's alloys with Cr or Fe (CrPt₃, FePt, FePt₃ and Fe₃Pt) lay about as far below."]}, "notes": ["r²SCAN puts the magnetic metals Cr, Fe and Co too low in energy beside many of their compounds, so one that has been made can seem unstable, most of all where that element is among its competing phases. In our tests, the formation energies of CoSb, Co₂P, Zr₂Co, HfCo₂, FeGe, FeSi and Cr₃Si lay about 0.1 to 0.2 eV per atom above measured ones, but those of Pt's alloys with Cr or Fe (CrPt₃, FePt, FePt₃ and Fe₃Pt) lay about as far below.", "In our tests r²SCAN made most magnetic metals' net moments too large, a few by over half. A weak moment can be several times too large, and even a large one may not be real."], "structure": {"cell": {"a": 5.827}, "sites": [["Co", "8c", 0.25, 0.25, 0.25], ["Ti", "4a", 0, 0, 0], ["Ga", "4b", 0.5, 0.5, 0.5]], "relaxed_in": "r²SCAN", "starting_structure": "a measured one from the Crystallography Open Database", "before_relaxation": {"space_group": "Fm-3m", "cell": {"a": 5.848}, "sites": [["Co", "8c", 0.25, 0.25, 0.25], ["Ti", "4a", 0, 0, 0], ["Ga", "4b", 0.5, 0.5, 0.5]]}}, "values": {"volume_Å3_per_atom": 12.36, "density_g_per_cm3": 7.91, "formation_energy_eV_per_atom": -0.508, "band_gap_eV": 0.0, "magnetic_order": "antiferromagnetic", "net_spin_moment_μB_per_formula_unit": 0.0, "largest_atomic_spin_moment_μB": 1.19}, "measured": ["Measured at an unlisted temperature: a = 5.848 Å (Ooiwa, Journal of the Physical Society of Japan 54, 1581, 1985; COD 1525031). The relaxed volume is 1.1% smaller."], "notes_on_the_results": {"notes": ["Relaxed Co₂TiGa: space group Fm-3m, 4 atoms in the primitive cell, 12.36 Å³ per atom, 7.91 g/cm³", "Neighbours: Co has 4 Ti at 2.52 Å, 4 Ga at 2.52 Å and 6 Co at 2.91 Å. Ti has 8 Co at 2.52 Å and 6 Ga at 2.91 Å. Ga has 8 Co at 2.52 Å and 6 Ti at 2.91 Å.", "Formation energy: −0.508 eV per atom, from ferromagnetic fcc Co (space group Fm-3m, lower in r²SCAN than its usual form), ω-Ti (space group P6/mmm, lower in r²SCAN than its usual form) and α-Ga (space group Cmce).", "Magnetism: antiferromagnetic, with no net moment. Spins are opposed in 1/3 of the Co–Co pairs at 2.91 Å and in 2/3 at 4.12 Å. The spins form alternating (100) layers, 2.9 Å apart. The moments within atomic spheres, whose radii are about 0.4 of each atom's shortest bond and so grow with it, are Co ±1.19 μB.", "This is the lowest state found from nine collinear starts. On the structure relaxed from parallel spins, rougher runs with fewer k-points give the states these energies in meV per Co, by the share of pairs that are opposed: this order (1/3 of Co–Co at 2.90 Å), −19.7; parallel (0.9 μB on Co and 0.3 μB on Ti), 0; no moments, +155. With each relaxed and with the full k-points, this state lies 43 meV per Co below parallel spins.", "This order strains the crystal by up to 2.6%, which is averaged out in the structure above.", "Band gap (r²SCAN): none, so it is a metal. Its electrons could fill whole bands, but these overlap the next by at least 1.98 eV. The density of states at the Fermi level, averaged over about 0.1 eV, is 0.26 per eV per atom."]}, "run_times": {"this_calculation": ["ABINIT, r²SCAN single point, 12 runs: from 81 s (4 atoms, 8×8×8 k-mesh, light settings) to 2.4 h (8 atoms, 256 k-points, spin-polarised, light settings) on 16 vCPUs, summing to 6.4 h.", "The learned potential PET-OMat, finite-difference Hessian to precondition DFT's relaxation, 3 runs: from 6 s (8 atoms) to 9 s (4 atoms) on 4 vCPUs, summing to 23 s.", "ABINIT, r²SCAN relaxation, 3 runs (spin-polarised): from 2.6 min (4 atoms, 432 k-points, 2 steps) to 12 min (8 atoms, 192 k-points, 4 steps) on 16 vCPUs (AMD EPYC), summing to 20 min.", "ABINIT, r²SCAN single point with band energies (8 atoms, 490 k-points, bands at 138 k-points, spin-polarised): 12 min on 16 vCPUs (AMD EPYC).", "Together these used 111 vCPU-hours."]}}